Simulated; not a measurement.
{"formula": "BiAlV2O8", "space_group": "P-3m1", "property": "refractive index and optical absorption", "method": {"name": "r²SCAN by independent particles, moved to HSE06's gap, without excitons, local fields, phonons or spin–orbit coupling", "program": "dft", "known_error": "In our tests on 54 crystals with direct gaps over 1.2 eV, it missed the refractive index measured below the gap by 3% on average, while Abbe numbers were about a quarter too high, and absorption near the edge was often only half the measured."}, "notes": ["If p, d or f levels of Bi form a band edge, spin–orbit coupling mixes them, which can brighten a weak or forbidden transition, though not one that parity forbids, and can shrink the spread between polarisations.", "The onsets share the error of HSE06's gap. In our tests on 25 oxides of early transition metals to which it gave 2 to 4 eV, HSE06 missed the measured gap, mostly an edge of absorption, by 0.4 eV on average, and was usually too wide.", "The remaining notes are on the crystal's structure and ground state.", "With spin–orbit coupling a gap in r²SCAN is usually too narrow, so it needn't be nearer the real one than the gap without."], "caution": "Some of these results are doubtful; see the notes after them.", "values": {"refractive_index_at_long_wavelengths": 2.12, "electronic_permittivity": 4.47, "refractive_index_at_589_nm": 2.19, "refractive_index_at_589_nm_by_polarisation": {"across c": 2.17, "along c": 2.22}, "birefringence_at_long_wavelengths": 0.067, "birefringence_at_589_nm": 0.051, "abbe_number": 21, "onset_of_direct_absorption_at_1_per_μm_eV": 4.09, "onset_above_band_gap_eV": 0.18, "onset_of_direct_absorption_at_10_per_μm_eV": 4.37, "direct_absorption_at_589_nm_per_μm": 0, "efficiency_of_an_ideal_solar_cell_0.5_μm_thick_by_direct_absorption_percent": 0.0}, "structure": {"cell": {"a": 5.452, "c": 6.202}, "sites": [["Bi", "1a", 0, 0, 0], ["Al", "1b", 0, 0, 0.5], ["V", "2d", "1/3", "2/3", 0.232], ["O", "2d", "1/3", "2/3", 0.969], ["O", "6i", 0.1564, 0.8436, 0.3095]], "relaxed_in": "r²SCAN", "starting_structure": "a calculated one from the Alexandria database"}, "ground_state": {"method": "r²SCAN", "program": "dft", "energy_above_hull_meV_per_atom": 74, "magnetic_order": "none"}, "notes_on_the_results": {"notes": ["Every transition is moved up by 1.02 eV, which makes the least direct gap 4.09 eV, as in HSE06. The band gap in HSE06 is 3.91 eV, and without phonons nothing is absorbed between the two.", "The transition across r²SCAN's least direct gap, at Γ, is weak: its Kane energy 2|p|²/m is 0.97 eV, as a mean over polarisations (1.5 across c and 0.00 along c). That is summed over the 2 transitions within about 0.03 eV of the lowest. The first transition at that point whose mean Kane energy is 1 eV or more lies 1.10 eV higher.", "Some polarisation reaches 1 per μm at 4.09 eV, and at 4.48 eV all of them do, a spread of 0.39 eV. By axis, it is first reached at 4.09 eV across c and 4.48 eV along c.", "Up to 11 eV, the mean ε₂, smoothed by 0.1 eV, has peaks of 4.3 at 5.3 eV, 8.9 at 7.4 eV and 6.1 at 8.9 eV.", "Spin–orbit coupling, which is left out, narrows the least direct gap by 0.67 eV, and may move the onsets by as much.", "The remaining notes are on the crystal's structure and ground state.", "Without spin–orbit coupling, a wide gap in r²SCAN of an oxide of Bi is typically within about 10% of the measured edge of absorption."]}, "run_times": {"this_property": ["HSE06 single point (12 atoms, 72 k-points): 13 s on 16 vCPUs (AMD EPYC).", "r²SCAN single point with independent-particle optics, 2 runs (12 atoms, 5×5×5 k-mesh): 10 s (1 k-point for the optics, 30 empty bands) and 5.2 min (46 empty bands, k·p interpolation between the k-points) on 4 vCPUs (AMD EPYC).", "Together these used 25 vCPU-minutes."]}}